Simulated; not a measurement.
{"formula": "Ca2Pd3Sb4", "space_group": "I4/mmm", "property": "orbital make-up of the electronic states", "method": {"name": "r²SCAN, with Löwdin's projections of the states", "program": "our DFT code", "known_error": "In our tests on 61 crystals, our DFT code and VASP agreed within 0.05 eV on a centre and 1 point on a share nine times in ten, but another choice of orbitals often changes a share by 10 to 60% of itself, and typically moves a centre by 0.1 eV, or by 0.3 for an early metal's d and 0.7 for a metal's p."}, "notes": ["Our DFT code projects the states on free atoms' orbitals, made orthogonal by Löwdin's method, and our own script averages over energy, so counts and shares are approximate.", "A shell's centre is the mean energy of the middle 80% of its filled states, over all its element's atoms, and its marks are the means around their 10% and 90% points. Its count includes its share of the bonds, so a formally empty shell has one too.", "Energies are from the Fermi level, and states are counted down to −12 eV, or −17 for Sb 5s and Sb 5p. A shell may have gaps between its marks, so its centre is a mean and needn't be a level. Weight in a distant band can pull a mark far out, and the centre too.", "Densities of states are of both spins, and are converged to about 5%, except beside narrow peaks and in dips. Those at the Fermi level are averaged over about 0.1 eV, so beside a steep edge they take in its tail.", "The rest of the states lies in shells that aren't named, such as most elements' outer s, or in no orbital, as between the atoms. Most metals' empty p shells aren't projected on, so their neighbours' counts and shares take in part of that weight.", "The empty d shell of Ca is projected on for the shares, and not for the counts.", "The d shell of Ca is wide enough to take in part of the neighbours' states, so its weight at the Fermi level can be too high.", "These states are calculated without spin–orbit coupling, which would split Sb 5p."], "values": {"filled_shells": {"Pd 4d": {"electrons_per_atom": 9.4, "centre_eV": -3.35, "lower_mark_eV": -4.9, "upper_mark_eV": -1.7}, "Sb 5s": {"electrons_per_atom": 1.7, "centre_eV": -9.52, "lower_mark_eV": -11.3, "upper_mark_eV": -3.7}, "Sb 5p": {"electrons_per_atom": 3.7, "centre_eV": -3.17, "lower_mark_eV": -5.8, "upper_mark_eV": -0.7}}, "states_at_the_fermi_level_per_eV_per_atom": 0.41, "mean_states_per_eV_per_atom_in_ranges_from_the_fermi_level": {"−1.5 to 0 eV": 0.51, "−0.3 to 0 eV": 0.37, "0 to 0.3 eV": 0.39, "0 to 1.5 eV": 0.33}, "shares_at_the_fermi_level_percent": {"Sb 5p": 51, "Pd 4d": 22, "Ca 3d": 15, "Sb 5s": 4, "the rest": 9}, "states_at_the_fermi_level_per_eV_per_atom_of_its_element": {"Ca 3d": 0.28, "Pd 4d": 0.26, "Sb 5s": 0.036, "Sb 5p": 0.46}}, "structure": {"cell": {"a": 4.491, "c": 41.924}, "sites": [["Ca", "4e", 0, 0, 0.0558], ["Ca", "4e", 0, 0, 0.1868], ["Pd", "4c", 0, 0.5, 0], ["Pd", "4d", 0, 0.5, 0.25], ["Pd", "4e", 0, 0, 0.3461], ["Sb", "4e", 0, 0, 0.2842], ["Sb", "4e", 0, 0, 0.4629], ["Sb", "8g", 0, 0.5, 0.1187]], "relaxed_in": "r²SCAN", "starting_structure": "a calculated one from the Materials Project"}, "ground_state": {"method": "r²SCAN", "program": "our DFT code", "energy_above_hull_meV_per_atom": 20, "magnetic_order": "none"}, "notes_on_the_results": {"notes": ["Within 1.5 eV of the Fermi level the density of states, per eV and atom and averaged over about 0.1 eV, is highest (0.66) at −0.85 eV. Within 1.5 eV of the Fermi level it is lowest (0.25) at the upper end of that range."]}, "run_times": {"this_property": ["Our DFT code, r²SCAN single point with density of states, 2 runs (18 atoms, 8×8×8 k-mesh, 15×15×15 k-mesh for the density of states): 1.9 to 2.2 min each on 16 vCPUs (AMD EPYC).", "Of these, the runs added for the analysis of the shells (methods run: r²SCAN) used 35 vCPU-minutes.", "Of these, the runs added for the analysis of the Fermi level (methods run: r²SCAN) used 31 vCPU-minutes.", "A calculation may also rest on runs that weren't added for it."]}}